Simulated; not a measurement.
{"material": "amorphous Zr₅₈La₂₅Hf₁₇ oxide", "family": "amorphous high-κ oxides", "design": {"base": "Zr", "second": "Hf", "second_percent": 17, "third": "La", "third_percent": 25, "fourth": null, "fourth_percent": 0, "nitrogen": 0}, "nominal_atomic_percent": {"Hf": 5.91, "La": 8.7, "O": 65.22, "Zr": 20.17}, "method": "The learned potential PET-MAD-S 1.6 cooled 6 melts of about 99 atoms (starting temperature 4000 to 4400 K) at 87 to 270 K/ps, with its pressure corrected to DFT's, to 45% of their starting temperature, and then to 300 K in a few ps. r²SCAN+rVV10 then relaxed each glass's atoms and volume at 0 K. Springs kept the hot anions from pairing. So fast a quench leaves more disorder than a real glass has, and the composition may really crystallise or unmix. VASP then calculated the cells in r²SCAN+rVV10 at one k-point, without spin. A cell counts as relaxed if no force is over 0.15 eV/Å. A learned potential proposes how the ions follow a strain or a field, and directions in which it slides are pinned. That can leave one cell's modulus a fifth too high. The moduli are Voigt's averages, an upper bound. Neighbours are counted within 1.32 times the cation's usual distance to its three nearest anions, and their means are over the cations. The mean bond length averages each kind of bond's median. The formation energy is from the elements' crystals and molecules, whose runs had their own cutoff and k-meshes, with no correction. The electrons' responses are plain r²SCAN's. The spectrum is of independent electrons on a finer mesh, with the empty bands raised by HSE06's shift. Tauc's line is fitted where α is 30,000 to 200,000 per cm, and no gap is given where it ends well below the cells' lowest transitions. The index is at 633 nm, from ε∞ in a finite field, with that spectrum's dispersion.", "check_against_measurements": {"summary": "Against measurements on dense films and bulk glasses of oxides and oxynitrides, this method's mean error, and its root-mean-square error in a change, were: density 1% low and 5% (45 cases); Young's modulus 18% low and 21% (29 cases); index 1% high and 3% (34 cases); dielectric constant κ 3% low and 37% (76 cases); Tauc gap 13% low and 23% (31 cases, and 1 with no value). Over amorphous materials of all sorts, they were 1% high and 2% for 50 bond lengths, and 1% high and 13% for 53 coordination numbers. No formation energy or thermal conductivity was compared.", "properties": {"density": {"bar": "met", "least_change_taken_as_resolved": "12%"}, "Young's modulus": {"bar": "missed, with an error in a change of 21% (23% among films), against a bar of 11% and 64% for predicting no change", "least_change_taken_as_resolved": "26%"}, "refractive index": {"bar": "missed, with an error in a change of 4.1% among films, against a bar of 3.5% and 19% for predicting no change", "least_change_taken_as_resolved": "7%"}, "dielectric constant κ": {"bar": "missed, with an error in a change of 37% (45% among films), against a bar of 15% and 90% for predicting no change", "least_change_taken_as_resolved": "57%"}, "Tauc gap": {"bar": "missed, with an error in a change of 23%, against a bar of 9% and 39% for predicting no change", "least_change_taken_as_resolved": "26%"}, "mean bond length": {"bar": "missed, with an error in a change of 2.7% among films, against a bar of 2% and 22% for predicting no change", "least_change_taken_as_resolved": "4%"}, "mean coordination number": {"bar": "missed, with an error in a change of 13% (15% among films), against a bar of 10% and 69% for predicting no change", "least_change_taken_as_resolved": "17%"}}}, "known_limit": "In the comparison with measurements, five of nine films with much La or Zr had a calculated κ of 1.6 to 1.8 times the measured one, though two of LaLuO₃ had a third too little. So a rise in κ that comes from adding either may not be real.", "density_g_per_cm3": {"mean": 6.247, "standard_error": 0.079, "cells": 6}, "youngs_modulus_gpa": {"mean": 111.269, "standard_error": 4.501, "cells": 6}, "refractive_index": {"mean": 2.127, "standard_error": 0.016, "cells": 4}, "static_dielectric_constant": {"mean": 23.742, "standard_error": 1.357, "cells": 4}, "tauc_gap_ev": {"mean": 5.176, "standard_error": 0.035, "cells": 4}, "mean_coordination": {"mean": 6.454, "standard_error": 0.079, "cells": 6}, "mean_bond_length_angstrom": {"mean": 2.22, "standard_error": 0.002, "cells": 6}, "formation_energy_ev_per_atom": {"mean": -3.702, "standard_error": 0.005, "cells": 6}, "reuss_lower_bound_on_youngs_modulus_gpa": 97.053, "neighbours": {"Hf": {"O": {"number": 6.114, "median_distance_angstrom": 2.09}}, "La": {"O": {"number": 7.462, "median_distance_angstrom": 2.498}}, "O": {"Hf": {"number": 0.552, "median_distance_angstrom": 2.09}, "La": {"number": 1.0, "median_distance_angstrom": 2.498}, "Zr": {"number": 1.892, "median_distance_angstrom": 2.111}}, "Zr": {"O": {"number": 6.117, "median_distance_angstrom": 2.111}}}, "spectrum": {"note": "Near and below the gap it includes the defect states that so fast a quench leaves.", "photon_energy_ev": [4.2, 4.7, 5.2, 5.7, 6.2, 6.7, 7.2, 7.7, 8.2], "epsilon_2": [0.0, 0.0, 0.051, 0.466, 1.693, 3.501, 4.914, 5.463, 5.592]}, "notes_on_the_results": {"remarks": ["1 of the 6 melts showed Bragg peaks at first, and ended amorphous only when cooled again, faster.", "HSE06's highest filled and lowest empty levels at Γ, which may be a defect's, lie 4.96, 5.00, 4.94, 5.18 eV apart in the cells. It puts the six levels on each side of the gap 1.12 eV further apart, on average, than r²SCAN does.", "Tauc's line is fitted to the cells' mean r²SCAN spectrum of independent electrons, raised by that much, where α is 30,000 to 200,000 cm⁻¹. α first reaches 10,000 cm⁻¹ at 5.30 eV and 100,000 cm⁻¹ at 5.95 eV.", "The cells' own indices are 2.139, 2.081, 2.149, 2.141, and those cells' mean density is 6.303 g/cm³."]}, "run_times": ["melt and quench on the learned potential PET-MAD-S 1.6 (with VASP's single points, to correct its pressure), 6 runs (98 to 103 atoms): 5,036 to 7,458 s each on 4 vCPUs (AMD EPYC, Intel Xeon).", "r²SCAN+rVV10 relaxation in VASP, 6 runs (98 to 103 atoms): 370 to 1,302 s each on 16 vCPUs (AMD EPYC, Intel Xeon).", "r²SCAN response to a field in VASP, 4 runs (98 to 103 atoms): 2,287 to 4,194 s each on 16 vCPUs (AMD EPYC, Intel Xeon).", "r²SCAN+rVV10 force constants in VASP, 4 runs (98 to 103 atoms): 674 to 1,115 s each on 16 vCPUs (AMD EPYC, Intel Xeon).", "r²SCAN+rVV10 elastic constants in VASP, 6 runs (98 to 103 atoms): 945 to 2,199 s each on 16 vCPUs (AMD EPYC, Intel Xeon).", "HSE06 levels in VASP, 4 runs (98 to 103 atoms): 312 to 545 s each on 16 vCPUs (AMD EPYC).", "r²SCAN optical spectrum in VASP, 4 runs (98 to 103 atoms): 688 to 1,455 s each on 16 vCPUs (AMD EPYC, Intel Xeon)."]}